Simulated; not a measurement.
{"material": "amorphous W₅₀B₂₆Ta₂₄", "nominal_atomic_percent": {"B": 26.0, "Ta": 24.0, "W": 50.0}, "how_its_cells_were_made": "The learned potential PET-MAD-S 1.6 cooled 6 melts of about 100 atoms (starting temperature 4500 K) at 120 K/ps, with its pressure corrected to DFT's, to 45% of their starting temperature, and then to 300 K in a few ps. VASP, in r²SCAN at one k-point, without spin, then relaxed each glass's atoms and volume at 0 K. So fast a quench leaves more disorder than a real glass has, and the composition may really crystallise or unmix.", "cell": "Number 4 of 6. One cell's values scatter about the glass's.", "atoms_in_the_cell": {"B": 26, "Ta": 24, "W": 50}, "structure": {"method": "A learned potential's quench, relaxed in r²SCAN by VASP.", "cubic_cell_side_angstrom": 11.234, "positions_angstrom": {"B": [[4.76, 8.86, 10.88], [8.57, 6.41, 11.13], [1.18, 10.57, 11.08], [11.14, 10.61, 4.06], [8.86, 11.23, 6.23], [9.63, 4.9, 2.95], [10.31, 1.8, 0.81], [6.32, 10.79, 7.88], [5.27, 3.78, 8.81], [2.71, 7.87, 2.37], [1.32, 7.72, 8.13], [1.88, 3.56, 3.42], [5.84, 8.73, 4.1], [1.85, 0.93, 6.53], [3.87, 6.59, 2.79], [4.88, 11.09, 1.98], [7.68, 0.71, 10.31], [6.06, 5.38, 9.39], [7.39, 9.11, 1.09], [1.16, 5.92, 0.97], [3.68, 9.65, 6.15], [7.58, 4.64, 6.43], [10.78, 2.79, 10.68], [7.7, 5.1, 10.33], [10.64, 10.04, 0.35], [4.92, 3.11, 1.63]], "Ta": [[2.92, 4.33, 1.1], [5.44, 6.48, 4.64], [0.06, 3.84, 1.52], [9.78, 5.02, 6.91], [9.05, 2.55, 2.69], [7.55, 7.44, 2.77], [7.89, 9.31, 4.98], [8.97, 2.55, 5.77], [0.9, 7.01, 5.76], [5.81, 8.75, 6.64], [3.25, 1.62, 2.34], [2.77, 10.07, 1.9], [1.7, 5.92, 3.18], [1.87, 0.63, 8.96], [3.28, 2.17, 5.08], [8.6, 9.62, 7.95], [9.67, 9.24, 2.57], [5.89, 3.03, 6.27], [9.19, 8.48, 10.79], [7.73, 6.9, 8.75], [10.0, 5.03, 9.99], [8.67, 0.04, 0.99], [2.52, 8.77, 9.89], [6.25, 2.19, 3.46]], "W": [[6.77, 9.87, 10.01], [5.03, 7.45, 9.15], [0.84, 8.35, 0.94], [9.22, 0.37, 4.1], [6.12, 1.32, 0.72], [3.98, 11.13, 11.04], [3.34, 7.49, 7.16], [6.47, 7.12, 0.09], [6.93, 10.58, 2.81], [7.58, 3.81, 8.47], [6.7, 0.47, 5.85], [1.4, 1.66, 0.23], [8.14, 6.97, 6.12], [4.4, 10.04, 8.69], [5.63, 5.46, 2.02], [9.88, 6.86, 4.2], [5.53, 5.57, 7.23], [5.79, 1.5, 9.14], [1.73, 9.75, 7.15], [3.41, 8.22, 4.47], [1.4, 3.64, 9.68], [4.13, 0.47, 6.84], [2.06, 10.83, 4.63], [3.41, 3.07, 7.77], [4.67, 10.71, 4.2], [5.06, 8.56, 2.05], [8.45, 2.77, 10.87], [10.85, 0.46, 7.01], [2.99, 5.0, 5.76], [10.19, 0.54, 10.07], [8.16, 4.82, 1.32], [0.87, 8.64, 3.58], [5.91, 3.99, 11.07], [7.74, 4.74, 4.26], [0.52, 1.75, 4.32], [10.35, 7.37, 8.02], [0.28, 0.14, 1.99], [3.82, 2.54, 10.55], [10.32, 2.74, 8.48], [4.24, 4.12, 3.62], [11.05, 4.31, 4.46], [3.39, 6.94, 0.49], [1.25, 5.37, 7.84], [0.04, 9.47, 9.22], [10.27, 6.52, 1.43], [10.42, 9.34, 5.8], [3.59, 5.33, 9.52], [0.87, 6.67, 10.12], [0.85, 2.99, 6.62], [8.16, 1.11, 8.14]]}}, "density": {"method": "The volume that VASP's r²SCAN gave after the learned potential's quench.", "known_error": "Against 31 measured amorphous metals it was 3% high on average, and its root-mean-square error in a change was 9%.", "g_per_cm3": 16.2}, "resistivity": {"method": "Calculated by the Kubo–Greenwood formula, in r²SCAN without spin, by our plane-wave PAW DFT code, at 500 eV on a shifted 3×3×3 mesh. The formula's delta function is broadened to a half-width of 0.1 eV at 1/e of its height. The conductivity is averaged over the axes. The structure is VASP's relaxed one, with no thermal motion, so the temperature enters only by the Fermi function. Spin–orbit coupling, localisation beyond the cell, and a real sample's impurities, voids and surfaces are left out.", "known_error": "It narrowly missed our bar on 93 measured amorphous metals with under 40% of Mn, Fe and Co. It was about 10% low on average, and the root-mean-square error of the logarithm was 26% (32% among films), against 53% for one constant. By a split made afterwards, the 71 that are based on transition metals give 21% against 28%, with 83% of clearly different pairs in the right order, where our bar is 85%. All ten that measure over 300 µΩ cm came out at 0.4 to 0.7 of that. Only one of the 93 held nitrogen, and none was a boride or phosphide of an early transition metal.", "cautions": ["Some of these results are doubtful; see the notes after them."], "at_300_k_microohm_cm": 174.0, "at_other_broadenings_microohm_cm": {"0.05 eV": 185.0, "0.2 eV": 167.0, "0.4 eV": 161.0}, "notes_on_the_results": {"cautions": ["In this cell, the program found no broadening at which the conductivity is level at 300 K.", "Among the checked alloys that were calculated at 100 to 200 µΩ cm, one constant did as well as this method (22%), so a small difference from another such alloy may not be real."]}}, "density_of_states": {"method": "Our sums over the same levels, in r²SCAN without spin, by our plane-wave PAW DFT code, each broadened by exp(−x²/s²) with s = 0.15 eV, and counting both spins.", "known_error": "It wasn't checked against measurements. A measured Sommerfeld coefficient is larger than the bare one, by the electrons' coupling to vibrations and spins.", "at_the_fermi_level_per_ev_and_atom": 0.48}, "run_times": ["r²SCAN ground state and Kubo–Greenwood sums in our DFT code (100 atoms): 185 s on 16 vCPUs (AMD EPYC)."]}